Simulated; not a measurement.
{"film": "amorphous InGaZnO₄", "defect": "an oxygen vacancy", "method": "Plane-wave PAW DFT in VASP 6.6.1, with the potentials In_d, Ga_d_GW, Zn, O and H, at 450 eV, in a periodic amorphous cell of about 72 metal atoms, made self-consistent at the one k-point (¼, ¼, ¼). Each run begins with a rough one in PBEsol, which in a charged cell gives a BRMIX warning, as it starts from neutral atoms. Every run is a single point at a structure that r²SCAN relaxed in our DFT code, in a cell that a learned potential had quenched. A defect's structure is a minimum from a search about one site. It needn't be the lowest there, nor its charge the stable one. The cell has one defect for about 100 O, and a uniform background cancels any charge. Its O are matched to the perfect film's by the least movement, which also names any vacant site, and a distance from the defect is from the nearest of that site and its H. r²SCAN and LAK are meta-GGAs, and HSE06 is a screened hybrid. A shift is a core electron's binding energy, as XPS sees it, less its element's mean in the perfect cell. An initial-state shift has no hole, and is that of the depth of r²SCAN's 1s level, for the metals too. A shift with the hole comes from the cost in total energy of taking an electron from one atom's O 1s, In 3d, Ga 2p or Zn 2p shell and out of the cell, while the valence electrons relax, without spin, and the atoms and the other core electrons are held. That cost less the 1s level's depth is set against its mean over eight O, or two atoms of that metal, drawn at random from the perfect cell, and the difference is added to the initial-state shift. A defect's cell is aligned with the perfect one on the levels of the half of the atoms that lie furthest from the defect. The atoms described are any hydroxyl's O, the nearest metal to any H on metal and, where electrons are trapped, the nearby metal or pair of metals whose spheres gain most s electrons in r²SCAN. Beside an H, those must also match the metals that hold the electrons in our DFT code. If that leaves no O or no metal, the most changed one is added, which is that within 4 Å whose 1s level the defect moves most, up or down. In, Ga and Zn count as bonded to O within 2.65, 2.35 and 2.5 Å, and to H within 2.45, 2.2 and 2.25, and H to O within 1.3.", "film's_making": "The film is modelled by 8 cubic, periodic and stoichiometric cells of 168 atoms, with no surface and no hydrogen of their own. A learned potential cooled each from a melt, at 10 K/ps from 1,900 to 700 K, at no pressure. r²SCAN relaxed the cells to zero pressure, though a cube keeps a shear stress of about 1 GPa, and aged them: it put a vacancy (neutral, and +2) or a proton at each O, or a hydride beside each metal atom, relaxed, undid that and relaxed again, and kept any form that was over 0.04 eV lower with no O–O or metal–metal bond. A wider search can still find lower ones. A sputtered or ALD film isn't made so, and its structure may differ.", "known_errors": "An initial-state shift can have the wrong sign beside a defect: in our first 450 or so defects, r²SCAN's hole added 0.4 to 1.0 eV at a hydroxyl, and took 0.3 to 1.0 eV from a metal with trapped electrons, 0.2 ± 0.1 from a hydride's metal and 0.1 ± 0.2 from an O beside a vacancy. Beside a charged defect that was alone, with no free carriers, the shifts would be roughly 0.2 eV higher for each positive charge and lower for each negative one, which can be 100% of them, and that isn't added. The few drawn atoms leave the zero of the shifts with a hole unsure by about 0.04 eV, or 8% of a shift of 0.5 eV. In five defects' cells, a cutoff of 600 eV or four k-points moved r²SCAN's shifts by at most 0.01 eV, or 2% of their mean size. Between gases, such shifts were within about 5% of those of PySCF with all electrons, though each metal had only two or three gases. No larger cell was tried, and no second code has repeated a film.", "lab_check": "Against hydroxyls' measured O 1s shifts in eight crystalline hydroxides and oxyhydroxides, r²SCAN's were 14% (0.16 eV) off on average, mostly too small, which passes our bar of 25%. LAK's and HSE06's were 12% off. In amorphous InGaZnO₄, ZnGa₂O₄ and ZnAl₂O₄, seven separations of O 1s from a metal's line, less the same in that metal's own oxide, were 92% (0.23 eV) off in r²SCAN, which misses that bar, though the sources themselves scatter by 0.1 to 0.3 eV. The shifts of metal–metal bonds in GaSe and InSe had the right sign and were 33% too small, but are too few for a test. No shift at a vacancy or a hydride was checked.", "series": "XPS shifts: oxygen vacancies in amorphous InGaZnO₄", "cell": {"name": "cell 2, site 164", "atoms_with_no_defect": "In24 Ga24 Zn24 O96", "side_Å": 12.93, "film's_density_g/cm³": 5.84}, "charge": "+2", "metals_about_the_vacant_site_in_the_perfect_film": "InGaZn", "atoms_within_4_Å_of_the_defect_or_described_below,_by_their_numbers_in_this_cell,_xyz_in_Å": "the vacant site: 0.00 0.00 0.00; O 107: 0.27 -0.61 -2.08; Zn 66: 1.90 -0.76 -1.00; In 11: -1.43 -1.41 1.61; Ga 29: -0.67 0.88 -2.46; O 149: -1.94 -1.97 -0.39; O 127: -0.74 0.25 2.74; O 99: 2.89 -0.58 0.83; O 87: 0.15 2.43 -2.01; Zn 67: 1.72 2.54 -0.85; O 154: -2.45 0.88 -1.97; O 109: 2.77 1.03 -1.42; O 74: -3.08 0.24 1.25; O 94: 0.13 -2.85 1.75; In 8: -1.99 1.85 2.08; O 159: 1.87 -2.67 -1.55; O 80: 0.97 3.42 0.69; Zn 53: 0.30 -2.47 -2.68; In 12: -3.53 -0.58 -0.75; O 119: -2.30 2.96 0.30; Zn 49: 2.87 0.18 2.61", "atoms": [{"line": "O 1s of atom 127", "is": "the most changed O within 4 Å", "neighbours_(and_how_many_O_each_metal_has)": "In at 2.10 Å (5 O), In at 2.12 Å (5 O), In at 2.13 Å (5 O)", "from_the_defect_Å": 2.85, "in_the_perfect_film": "In at 2.07 Å (5 O), In at 2.11 Å (5 O), In at 2.18 Å (6 O)", "moved_from_there_Å": 0.12, "initial-state_shift_in_r²SCAN_eV": 0.23, "of_which_the_change_from_the_perfect_film_eV": 0.62, "shift_with_the_hole_eV": {"r²SCAN": 0.1, "LAK": 0.14, "HSE06": 0.13}}, {"line": "In 3d of atom 11", "is": "the most changed metal within 4 Å", "neighbours": "O at 2.07, 2.12, 2.13, 2.14 and 2.36 Å; nearest metal Zn at 3.20 Å", "from_the_defect_Å": 2.57, "in_the_perfect_film": "O at 2.14, 2.18, 2.18, 2.19, 2.20 and 2.32 Å; nearest metal In at 3.24 Å", "moved_from_there_Å": 0.43, "initial-state_shift_in_r²SCAN_eV": 0.23, "of_which_the_change_from_the_perfect_film_eV": 0.57, "shift_with_the_hole_eV": {"r²SCAN": 0.2, "LAK": 0.19, "HSE06": 0.23}}], "other_atoms_within_4_Å": {"columns": "the atom (and its neighbours), its distance from the defect in Å, its initial-state shift in r²SCAN, and the change in that from the perfect film, in eV", "rows": ["O 107 (GaZn2, was InGaZn) 2.18 -0.32 0.10", "Zn 66 (4 O) 2.27 0.12 0.22", "Ga 29 (4 O) 2.70 -0.38 0.06", "O 149 (In2Ga) 2.79 0.15 0.30", "O 99 (Zn4) 3.06 0.25 0.06", "O 87 (InGaZn) 3.16 0.04 0.15", "Zn 67 (4 O) 3.19 -0.01 0.03", "O 154 (In2GaZn) 3.26 0.15 -0.04", "O 109 (Zn4) 3.28 -0.17 0.03", "O 74 (In3Zn) 3.33 -0.01 0.20", "O 94 (In3) 3.34 -0.16 0.04", "In 8 (5 O) 3.42 0.05 0.16", "O 159 (GaZn2) 3.61 -0.43 -0.23", "O 80 (InGaZn2) 3.62 0.11 0.02", "Zn 53 (4 O) 3.65 0.21 0.14", "In 12 (6 O) 3.65 -0.35 -0.10", "O 119 (In2Zn) 3.76 -0.34 0.18", "Zn 49 (4 O) 3.88 0.39 0.12"]}, "initial-state_shifts_in_r²SCAN_of_the_cell's_95_O": {"mean_change_from_the_perfect_film_of_the_12_within_4_Å_eV": 0.12, "greatest_eV": {"here": 0.98, "at_the_same_sites_in_the_perfect_film": 0.64}, "number_over_+0.8_eV": {"here": 2, "at_the_same_sites_in_the_perfect_film": 0}}, "rough_addition_to_the_shifts_beside_the_defect_if_it_were_alone,_with_no_background_or_free_carriers,_as_a_point_charge_in_the_film's_calculated_static_permittivity_eV": 0.4, "mean_seconds_for_one_hole_on_16_vCPUs,_with_the_last_two_starting_from_r²SCAN's_orbitals": {"the start in PBEsol": 246, "r²SCAN": 342, "LAK": 450, "HSE06": 2906}, "run_times": ["r²SCAN ground state, with core levels and field gradients, in VASP, 2 runs (167 to 168 atoms): 474 to 1,333 s each on 16 vCPUs (AMD EPYC, Intel Xeon).", "single points with a core hole in r²SCAN, then LAK, then HSE06, in VASP, 2 runs (167 atoms): 3,202 to 4,686 s each on 16 vCPUs (AMD EPYC, Intel Xeon).", "LAK ground state, with core levels and field gradients, in VASP (167 atoms): 658 s on 16 vCPUs (AMD EPYC).", "HSE06 ground state, with core levels and field gradients, in VASP (167 atoms): 3,792 s on 16 vCPUs (AMD EPYC)."]}